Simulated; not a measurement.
{"formula": "IrBi3", "space_group": "Im-3", "property": "Mössbauer parameters", "of": {"nucleus": "193Ir"}, "method": {"name": "r²SCAN+rVV10", "program": "dft", "known_error": "These runs use's own PAW data, which differ from the ground state's."}, "notes": ["Spin–orbit coupling is left out, which can move the gradients at and beside Ir and Bi. In our tests it moved some heavy elements' by next to nothing, and Bi's in Bi₂Se₃ by over half."], "caution": "The crystal's structure or ground state is in some doubt; see the notes after the results.", "structure": {"cell": {"a": 9.68}, "sites": [["Ir", "8c", 0.25, 0.25, 0.25], ["Bi", "24g", 0, 0.1564, 0.3364]], "relaxed_in": "r²SCAN+rVV10", "starting_structure": "a calculated one, made by putting other elements into a structure from the Materials Project or the Crystallography Open Database and relaxing it with the learned potential PET-OMat"}, "values": {"sites": {"Ir": {"isomer_shift_mm_per_s": -0.67, "quadrupole_splitting_mm_per_s": -0.07, "Vzz_1e21_V_per_m2": -0.46, "asymmetry": 0, "Vzz_axis": "along ⟨111⟩"}}}, "ground_state": {"method": "r²SCAN+rVV10", "program": "dft", "energy_above_hull_meV_per_atom": 0, "magnetic_order": "none"}, "notes_on_the_results": {"notes": ["The parameters are for atoms at rest. Velocities are for the γ ray of 73 keV. The splitting has the sign of eQVzz, for the ground level's tabulated quadrupole moment Q of +751 mb (Stone, IAEA, INDC(NDS)-0833, 2021).", "By Löwdin's projections in the DFT code, Ir's d orbitals hold 8.20 electrons, and dxy + dx²−y² − (dxz + dyz)/2 − dz² is −0.04, with z along the axis of Vzz. These counts move charge from anions to cations, so they compare only between sites with like neighbours, and to about 0.03 electron. A positive imbalance makes Vzz more positive, but uneven p orbitals, which aren't counted, often outweigh it.", "The isomer shift is against Ir metal, from the density at the nucleus by a straight line that is fitted to the measured shifts of 7 sites. So few sites make the known error itself unsure, and five of them are complex ions, which we calculated in salts of our own choice.", "The remaining notes are on the crystal's structure and ground state.", "The ground state's bands, in r²SCAN+rVV10, touch or overlap only slightly, and that functional can close a real gap."]}, "run_times": {"this_property": ["r²SCAN+rVV10 single point with electric field gradients (16 atoms, 8×8×8 k-mesh): 1.9 min on 4 vCPUs (Intel Xeon).", "r²SCAN+rVV10 single point with electric field gradients on a coarser k-mesh as a check (16 atoms, 6×6×6 k-mesh): 57 s on 4 vCPUs (Intel Xeon).", "r²SCAN+rVV10 single point (16 atoms, 6×6×6 k-mesh): 18 s on 16 vCPUs (Intel Xeon).", "Together these used 16 vCPU-minutes."]}}